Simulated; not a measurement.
{"formula": "Ba2YAlSe5", "space_group": "P-1", "property": "electric field gradients and quadrupole couplings", "method": {"name": "r²SCAN+rVV10", "program": "dft", "known_error": "In our tests on 74 crystals, 83 quadrupole couplings of various elements lay typically 10% from the measured ones, and within 25% four times in five, though small ones can be far off."}, "notes": ["The gradients are for atoms at rest. Vzz is the tensor's principal value of largest size. A coupling is the size of eQVzz/h, for the isotope's tabulated quadrupole moment Q (Stone, IAEA, INDC(NDS)-0833, 2021). A site's number counts its element's sites in the structure's order.", "The remaining notes are on the crystal's structure and ground state.", "The gap in r²SCAN+rVV10 is typically 20 to 30% too narrow, by our tests."], "caution": "Some of these results are doubtful; see the notes after them.", "structure": {"cell": {"a": 7.293, "b": 8.683, "c": 9.424, "alpha": 103.57, "beta": 102.9, "gamma": 107.46}, "sites": [["Ba", "2i", 0.1308, 0.4759, 0.2893], ["Ba", "2i", 0.1627, 0.991, 0.2951], ["Y", "2i", 0.4977, 0.2295, 0.998], ["Al", "2i", 0.3044, 0.3717, 0.6899], ["Se", "2i", 0.008, 0.7582, 0.5057], ["Se", "2i", 0.2037, 0.9108, 0.9453], ["Se", "2i", 0.2117, 0.4076, 0.9252], ["Se", "2i", 0.4815, 0.6499, 0.6876], ["Se", "2i", 0.488, 0.1866, 0.6852]], "relaxed_in": "r²SCAN+rVV10", "starting_structure": "a guess, made by putting other elements into another crystal's structure, and relaxing or resizing it with learned potentials"}, "values": {"sites": {"Ba1": {"Vzz_1e21_V_per_m2": 4.08, "asymmetry": 0.76, "isotope": "137Ba", "quadrupole_coupling_size_MHz": 23.3, "highest_NQR_line_MHz": 12.7}, "Ba2": {"Vzz_1e21_V_per_m2": -7.47, "asymmetry": 0.66, "isotope": "137Ba", "quadrupole_coupling_size_MHz": 42.6, "highest_NQR_line_MHz": 22.8}, "Y": {"Vzz_1e21_V_per_m2": 2.37, "asymmetry": 0.9}, "Al": {"Vzz_1e21_V_per_m2": 1.29, "asymmetry": 0.93, "Vzz_axis": "towards a neighbouring Se", "isotope": "27Al", "quadrupole_coupling_size_MHz": 4.58, "highest_NQR_line_MHz": 1.22}, "Se1": {"Vzz_1e21_V_per_m2": 12.0, "asymmetry": 0.27}, "Se2": {"Vzz_1e21_V_per_m2": -3.85, "asymmetry": 0.51}, "Se3": {"Vzz_1e21_V_per_m2": 8.56, "asymmetry": 0.83}, "Se4": {"Vzz_1e21_V_per_m2": 12.2, "asymmetry": 0.12}, "Se5": {"Vzz_1e21_V_per_m2": 12.6, "asymmetry": 0.31}}}, "ground_state": {"method": "r²SCAN+rVV10", "program": "dft", "energy_above_hull_meV_per_atom": 0, "magnetic_order": "none"}, "notes_on_the_results": {"notes": ["By Löwdin's projections, Al's p orbital along the axis of Vzz holds 0.57 electrons, and the two across it 0.60 each on average. These counts move charge from anions to cations, so they compare only between sites with like neighbours, and to about 0.03 electron. In our tests an imbalance of under 0.2 electron followed the gradient poorly.", "Where the asymmetry is near 1, Vzz's sign and axis say little."]}, "run_times": {"this_property": ["r²SCAN+rVV10 single point with electric field gradients (18 atoms, 80 k-points): 23 s on 16 vCPUs (AMD EPYC).", "r²SCAN+rVV10 single point (18 atoms, 80 k-points): 30 s on 16 vCPUs (AMD EPYC).", "Together these used 14 vCPU-minutes."]}}